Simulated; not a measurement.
{"formula": "ScAl2", "space_group": "Fd-3m", "property": "plasma frequency and Fermi velocity", "method": {"name": "r²SCAN", "program": "The DFT code and BoltzTraP2 26.3.1", "known_error": "In our tests on 28 metals, its plasma frequencies missed the measured ones by 13% in the median and were mostly too high, most of all in the magnets Fe and FeSn, at 1.7 and 2.6 times the measured."}, "notes": ["BoltzTraP2 interpolated the bands from 165 irreducible k-points. The sums over the Fermi surface are at 300 K, without spin–orbit coupling. The plasma frequency is Drude's, unscreened. All electrons are taken to have one mean free path λ, which isn't calculated. Correlations that make electrons heavier are left out."], "caution": "The crystal's structure or ground state is in some doubt; see the notes after the results.", "structure": {"origin_choice": 2, "cell": {"a": 7.556}, "sites": [["Sc", "8a", 0.125, 0.125, 0.125], ["Al", "16d", 0.5, 0.5, 0.5]], "relaxed_in": "r²SCAN", "starting_structure": "a calculated one from the Materials Project"}, "values": {"plasma_frequency_eV": 4.16, "rms_fermi_velocity_1e5_m_per_s": 4.58, "resistivity_times_mean_free_path_1e-16_ohm_m2": 13.7}, "ground_state": {"method": "r²SCAN", "program": "dft", "energy_above_hull_meV_per_atom": 0, "magnetic_order": "none"}, "notes_on_the_results": {"notes": ["The remaining notes are on the crystal's structure and ground state.", "Learned potentials relaxed some other structures of this formula and put them higher, and DFT didn't calculate them, so one may still be lower."]}, "run_times": {"this_property": ["r²SCAN single point with band energies, 5 runs (6 atoms, 432 k-points): from 2 s (bands at 35 k-points) to 12 s (bands at 320 k-points) on 4 vCPUs, summing to 28 s.", "BoltzTraP2, band interpolation and Boltzmann transport, 3 runs (6 atoms, 5 bands): from 6 s (35 irreducible k-points) to 7 s (165 irreducible k-points) on 4 vCPUs, summing to 20 s.", "Together these used 3.2 vCPU-minutes."]}}